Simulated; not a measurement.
{"formula": "AgHgSe", "space_group": "C2/m", "property": "effective masses", "method": {"name": "r²SCAN+rVV10 without spin–orbit coupling or phonons, as the bare bands' conductivity masses, averaged over each edge's carriers at 300 K", "program": "The DFT code and BoltzTraP2 26.3.1", "known_error": "In our tests against HSE06 with spin–orbit coupling, r²SCAN's mean masses were 8% off for the electrons of 12 semiconductors and 13% off for the holes of nine, which were mostly too light."}, "notes": ["A carrier's mass is the harmonic mean over directions.", "The distance to the next band is the least at one k-point, among the states within 0.1 eV of the edge.", "Spin–orbit coupling on its heavy atoms can change the masses markedly.", "Coordinates of k are in the reciprocal axes of the conventional cell.", "The remaining notes are on the crystal's structure and ground state.", "r²SCAN+rVV10 puts Cu's and Ag's filled d levels too high, so such a compound's gap is typically 0.6 to 1.1 eV too narrow, and can close."], "values": {"electron_mass_mₑ": 0.31, "electron_masses_by_direction_mₑ": {"at 17° from [10−1]": 0.13, "along b": 0.64, "along [101]": 1.8}, "electron_density_of_states_mass_mₑ": 0.55, "effective_density_of_conduction_states_at_300_K_per_cm3": 1e+19, "conduction_bottom_at": "zone-boundary point k = (1, 0, −0.5)", "distance_to_the_next_conduction_band_eV": 0.1, "hole_mass_mₑ": 0.52, "hole_masses_by_direction_mₑ": {"at 3° from [10−1]": 0.25, "at 14° from [101]": 0.83, "along b": 1.8}, "hole_density_of_states_mass_mₑ": 1.1, "effective_density_of_valence_states_at_300_K_per_cm3": 3e+19, "valence_top_at": "near k = (0, 0.28, 0.5)", "distance_to_the_next_valence_band_eV": 0.78}, "structure": {"cell": {"a": 6.148, "b": 5.967, "c": 8.257, "beta": 103.69}, "sites": [["Ag", "4e", 0.25, 0.25, 0], ["Hg", "4i", 0.1401, 0, 0.4035], ["Se", "4i", 0.4429, 0, 0.2373]], "relaxed_in": "r²SCAN+rVV10", "starting_structure": "a calculated one from the Alexandria database"}, "ground_state": {"method": "r²SCAN+rVV10", "program": "dft", "energy_above_hull_meV_per_atom": 38, "magnetic_order": "none"}, "run_times": {"this_property": ["r²SCAN+rVV10 single point with band energies, 2 runs (6 atoms, 144 k-points): 10 s (bands at 1 k-point) and 16 s (bands at 116 k-points) on 4 vCPUs (AMD EPYC).", "r²SCAN+rVV10 single point with band energies, 4 runs (6 atoms, 144 k-points): from 9 s (bands at 320 k-points) to 21 s (bands at 294 k-points) on 16 vCPUs, summing to 51 s.", "BoltzTraP2, band interpolation and Boltzmann transport (6 atoms, 3 bands, 633 irreducible k-points): 8 s on 4 vCPUs (AMD EPYC).", "Together these used 16 vCPU-minutes."]}}